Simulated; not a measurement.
{"formula": "HgCdTe2", "space_group": "P-4m2", "property": "relaxed structure and formation energy", "method": {"name": "r²SCAN+rVV10", "program": "dft", "known_error": "On compounds with a large volume per atom in our tests, it missed measured formation enthalpies by 0.06 eV per atom and volumes by 1.7% on average. Its competing phases and elements may have used one too. Put on one zero, their energies agreed within 0.13 meV per atom in nine of ten, but about one magnetic run in fifty ended in another state."}, "notes": ["A learned potential took the relaxation's first steps, and DFT finished it. No distortion of lower symmetry was looked for, except any that an order of spins or orbitals brings, so the crystal may be unstable against one.", "The values with spin–orbit coupling rest on a further run, with no atom moved. All the others leave it out.", "The hull is built from a list of measured and predicted phases of these elements, in the same method. Most of those were relaxed by a learned potential and then loosely by DFT, which in a few left the potential's cell as it was.", "The formation energy is relative to solid Hg, hcp Cd and trigonal Te.", "Its two gaps alone don't show whether spin–orbit coupling has inverted the bands.", "With spin–orbit coupling a gap in r²SCAN+rVV10 is usually too narrow, unless the bands are inverted, so it needn't be nearer the real one than the gap without."], "caution": "Some of these results are doubtful; see the notes after them.", "structure": {"cell": {"a": 4.615, "c": 6.511}, "sites": [["Hg", "1a", 0, 0, 0], ["Cd", "1c", 0.5, 0.5, 0.5], ["Te", "2g", 0, 0.5, 0.2511]], "relaxed_in": "r²SCAN+rVV10", "before_relaxation": {"source": "an ordered model of a disordered alloy, made by putting other elements into a structure from the Materials Project or the Crystallography Open Database and relaxing it with the learned potential PET-OMat", "space_group": "P-4m2", "cell": {"a": 4.7, "c": 6.646}, "sites": [["Hg", "1a", 0, 0, 0], ["Cd", "1c", 0.5, 0.5, 0.5], ["Te", "2g", 0, 0.5, 0.2518]]}}, "values": {"formation_energy_eV_per_atom": -0.334, "energy_above_hull_meV_per_atom": 5, "cohesive_energy_eV_per_atom": 2.1, "band_gap_eV": 0.3, "gap_is_direct": true, "least_direct_gap_eV": 0.3, "density_g_per_cm3": 6.8, "volume_Å3_per_atom": 34.66, "magnetic_order": "none", "formation_energy_with_spin_orbit_eV_per_atom": -0.338, "band_gap_with_spin_orbit_eV": 0.06, "least_direct_gap_with_spin_orbit_eV": 0.06, "dimensions_of_bonding": 3, "is_polar": false, "nearest_neighbours_Å": {"Cd–Te": 2.82, "Hg–Te": 2.83}, "neighbours": {"Hg": "4 Te at 2.83 Å [HgTe₄ tetrahedron]", "Cd": "4 Te at 2.82 Å [CdTe₄ tetrahedron]", "Te": "2 Cd at 2.82 Å and 2 Hg at 2.83 Å"}, "lowest_mixture_of_other_formulas": [{"formula": "CdTe", "space_group": "F-43m", "share_of_atoms": 0.5, "formation_energy_eV_per_atom": -0.517, "structure_is_from": "the Materials Project"}, {"formula": "HgTe", "space_group": "F-43m", "share_of_atoms": 0.5, "formation_energy_eV_per_atom": -0.161, "structure_is_from": "the Materials Project"}], "energy_above_that_mixture_meV_per_atom": 5}, "notes_on_the_results": {"notes": ["With a gap as narrow as this crystal's, r²SCAN+rVV10 can put the wrong valley lowest, as it does in Ge.", "Through its 4 Te, Hg shares corners with 4 Hg (Hg–Te–Hg 109°) and 8 Cd. Through its 4 Te, Cd shares corners with 8 Hg and 4 Cd (Cd–Te–Cd 110°).", "Another structure of this formula, one from the Materials Project in space group R3m, lies 1 meV per atom below the crystal, which counts as a tie, and has nearly the same volume.", "No moments survive from a start with parallel spins.", "The band gap is direct, at Γ.", "In r²SCAN+rVV10, a gap as narrow as this crystal's is often half the real one, or less."]}, "run_times": {"relaxation_and_ground_state": ["The learned potential PET-MAD, first guess at the structure, which DFT may not use (4 atoms): 11 s on 4 vCPUs (Intel Xeon).", "r²SCAN+rVV10 single point, 5 runs (4 atoms): from 4 s (96 k-points, light settings) to 11 s (256 k-points) on 4 vCPUs, summing to 37 s.", "r²SCAN+rVV10 relaxation (4 atoms, 150 k-points, 5 steps): 25 s on 4 vCPUs (Intel Xeon Platinum 8259CL).", "r²SCAN+rVV10 single point with band energies, 3 runs (4 atoms, 150 k-points): from 6 s (bands at 3 k-points) to 11 s (bands at 90 k-points) on 4 vCPUs (AMD EPYC), summing to 23 s.", "r²SCAN+rVV10+SOC single point with band energies (4 atoms, 96 k-points, bands at 9 k-points): 14 s on 4 vCPUs (AMD EPYC).", "r²SCAN+rVV10+SOC single point with band energies (4 atoms, 96 k-points, with a search for the band edges over many further k-points): 6 s on 16 vCPUs (AMD EPYC).", "Together these used 8.9 vCPU-minutes."]}}